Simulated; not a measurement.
{"material": "Os(0001) on In₂O₃(01−12) (corundum structure)", "family": "metal films on oxides and halides", "design": {"metal": "Os(0001)", "substrate": "rh-In2O3(01-12)"}, "interface": "Os(0001) on In₂O₃(01−12) (corundum structure)", "metal_structure": "hcp", "model": "A clean film on a clean face, at 0 K. It is strained to a common cell with at least six of its atoms to a layer, and never to a smaller one or a multiple of that, even where the two lattices match, so it usually meets the face at many different sites. The work of adhesion is the work to part them, or twice the metal's surface energy if that is less. The contact angle follows from it by the Young–Dupré equation.", "method": "r²SCAN+rVV10 with PAW at 450 eV, in the DFT code. The learned potential PET-MAD searched for the face's reconstruction and the film's placing, and DFT relaxed the lowest that it found, with the ceramic's lower half held and the film's outer layers rigid. There is no dipole correction. Each material's crystal and surface energy, and an insulator's band edges, were calculated once beforehand, and aren't among this design's timed runs.", "check_against_measurements": {"summary": "The work of adhesion was compared with published wetting, mostly read at second hand (Harding 1970, Ogino 1973, Li 1992, Gladkikh 2015, and others). Nearly all is of liquid drops, whose works were divided by 0.78, the median ratio of the liquids' measured tensions to the calculated surface energies. On 46 pairs, changes were 0.73 J/m² off, against 0.84 for predicting none, but changes of substrate alone were no better than predicting none, and Fe, Co and Ni on silica came out about 1 J/m² too low. So the least change is supported only for a change of metal. A single contact angle, fitted to all pairs, does better, at 0.60. Pairs that reacted in the laboratory were left out, though some are allowed here, such as Ti on MgO. The angle was not scored, and the height and the barrier are unchecked. Three pairs that were found later, on Y₂O₃ and BaTiO₃, were missed by 0.4 to 0.6 J/m², and leave those figures nearly as they are. Only 16 of the listed crystals were compared, so the rest are unchecked, as are films of Sb, Bi and compounds.", "properties": {"work of adhesion": {"bar": "missed, with an error in a change of 0.73 J/m² where at most 0.45 was allowed, and 73% of signs right where 80% were needed", "least_change_taken_as_resolved": "0.8 J/m²"}}, "failed": {"a work of adhesion's change between two substrates": "an error in a change of 0.68 J/m², against a bar of 0.45 and 0.60 for predicting no change"}}, "warnings": ["A barrier below about 1 eV may be no barrier at all, since r²SCAN's Fermi level stops near its own conduction edge, which lies up to 0.8 eV below HSE06's."], "caution": "Some of these results are doubtful; see the notes after them.", "work_of_adhesion_J_per_m2": 2.29, "work_to_part_J_per_m2": 2.29, "work_to_part_before_sides_relax_J_per_m2": 3.01, "work_to_part_by_PET_MAD_J_per_m2": 1.6, "given_back_as_sides_relax_J_per_m2": {"film": 0.11, "ceramic": 0.61}, "contact_angle_degrees": 112, "metal_surface_energy_J_per_m2": 3.64, "ceramic_surface_energy_mean_of_both_faces_J_per_m2": 1.52, "first_layer_above_highest_ceramic_atom_angstrom": 1.93, "first_layer_to_nearest_ceramic_atom": {"Os–O": {"least_angstrom": 2.08, "mean_angstrom": 2.75, "film_atoms": 10, "film_atoms_near_the_least": 5, "near_means_within_angstrom": 0.35}, "Os–In": {"least_angstrom": 2.65, "mean_angstrom": 3.0, "film_atoms": 10, "film_atoms_near_the_least": 6, "near_means_within_angstrom": 0.35}}, "in_the_top_angstrom_of_a_cell_of_the_bare_face": "2 O and 2 In", "area_angstrom2": 63.5, "film_principal_strains": [0.0537, -0.0661], "angle_as_laid_between_film_shortest_in_plane_bond_and_face_shortest_repeat_degrees": 0.0, "k_mesh": [5, 2, 1], "electron_barrier_with_HSE06_edges_eV": -0.03, "ceramic_HSE06_gap_on_its_mesh_eV": 2.8, "barrier_range_over_the_middle_atoms_eV": 0.36, "barrier_definition": "The bulk's HSE06 conduction edge, lined up on the electrostatic potential at the slab's middle atoms, less the slab's r²SCAN+rVV10 Fermi level. The range is the span of those atoms' line-ups. That span is between single sites of a thin, relaxed slab, and isn't the mean's error. In 173 test designs the innermost atoms alone moved the mean by at most about 0.25 eV.", "bulk_HSE06_and_r2SCAN_edges_seconds_on_16_CPUs": 55, "structure_relaxed_by_PET_MAD": {"cell_angstrom": [[5.497, 0.0, 0.0], [0.0, 11.556, 0.0], [0.0, 0.0, 30.001]], "elements": ["O", "O", "O", "O", "In", "In", "In", "In", "O", "O", "O", "O", "In", "In", "In", "In", "O", "O", "O", "O", "O", "O", "O", "O", "In", "In", "In", "In", "O", "O", "O", "O", "In", "In", "In", "In", "O", "O", "O", "O", "O", "O", "O", "O", "In", "In", "In", "In", "O", "O", "O", "O", "In", "In", "In", "In", "O", "O", "O", "O", "Os", "Os", "Os", "Os", "Os", "Os", "Os", "Os", "Os", "Os", "Os", "Os", "Os", "Os", "Os", "Os", "Os", "Os", "Os", "Os", "Os", "Os", "Os", "Os", "Os", "Os", "Os", "Os", "Os", "Os", "Os", "Os", "Os", "Os", "Os", "Os", "Os", "Os", "Os", "Os"], "positions_angstrom": [[1.928, 4.714, 5.5], [1.928, 10.492, 5.5], [0.818, 1.825, 5.5], [0.818, 7.603, 5.5], [2.625, 0.891, 5.866], [2.625, 6.669, 5.866], [0.12, 3.78, 5.866], [0.12, 9.558, 5.866], [4.381, 5.388, 6.536], [4.381, 11.166, 6.536], [3.861, 2.499, 6.536], [3.861, 8.277, 6.536], [2.764, 4.092, 7.462], [2.764, 9.87, 7.462], [5.479, 1.202, 7.462], [5.479, 6.981, 7.462], [1.924, 0.398, 7.88], [1.924, 6.176, 7.88], [0.821, 3.287, 7.88], [0.821, 9.066, 7.88], [4.673, 1.434, 9.427], [4.673, 7.212, 9.427], [3.571, 4.324, 9.427], [3.571, 10.102, 9.427], [0.0, 3.504, 9.801], [0.0, 9.282, 9.801], [2.747, 0.615, 9.801], [2.747, 6.393, 9.801], [1.629, 2.204, 10.639], [1.629, 7.982, 10.639], [1.12, 5.093, 10.639], [1.12, 10.871, 10.639], [5.489, 0.903, 11.458], [5.498, 6.68, 11.471], [2.741, 3.785, 11.479], [2.758, 9.569, 11.46], [4.673, 2.973, 11.83], [4.684, 8.723, 11.821], [3.563, 0.077, 11.801], [3.573, 5.835, 11.829], [1.924, 4.029, 13.518], [1.952, 9.81, 13.44], [0.779, 1.134, 13.444], [0.816, 6.901, 13.507], [2.711, 0.343, 13.714], [2.746, 6.074, 13.75], [5.476, 3.206, 13.776], [5.526, 9.007, 13.738], [4.337, 4.793, 14.65], [4.348, 10.582, 14.494], [3.85, 1.904, 14.569], [3.86, 7.674, 14.558], [2.769, 3.462, 15.546], [2.82, 9.324, 15.469], [-0.07, 0.57, 15.45], [-0.061, 6.446, 15.483], [1.865, 5.504, 16.057], [1.935, 11.369, 15.819], [0.774, 2.566, 15.847], [0.819, 8.618, 15.847], [9.144, 9.159, 18.061], [6.335, 9.064, 17.938], [4.696, 11.454, 18.034], [7.466, 11.453, 17.898], [5.87, 13.806, 17.93], [4.161, 16.061, 18.034], [8.657, 13.707, 18.047], [6.885, 16.164, 18.039], [5.246, 18.355, 18.122], [8.022, 18.384, 18.029], [5.026, 8.393, 20.185], [7.756, 8.391, 20.12], [6.132, 10.682, 20.088], [8.816, 10.724, 20.155], [7.214, 12.992, 20.096], [5.551, 15.316, 20.124], [4.516, 12.991, 20.136], [8.303, 15.307, 20.127], [6.676, 17.627, 20.174], [3.888, 17.63, 20.178], [9.066, 9.154, 22.345], [6.318, 9.154, 22.345], [4.668, 11.466, 22.345], [7.417, 11.466, 22.345], [5.768, 13.777, 22.345], [4.118, 16.088, 22.345], [8.516, 13.777, 22.345], [6.867, 16.088, 22.345], [5.218, 18.399, 22.345], [7.967, 18.399, 22.345], [5.035, 8.384, 24.501], [7.783, 8.384, 24.501], [6.134, 10.695, 24.501], [8.883, 10.695, 24.501], [7.234, 13.006, 24.501], [5.584, 15.318, 24.501], [4.485, 13.006, 24.501], [8.333, 15.318, 24.501], [6.684, 17.629, 24.501], [3.935, 17.629, 24.501]]}, "structure_relaxed_by_DFT": {"cell_angstrom": [[5.497, 0.0, 0.0], [0.0, 11.556, 0.0], [0.0, 0.0, 30.001]], "elements": ["O", "O", "O", "O", "In", "In", "In", "In", "O", "O", "O", "O", "In", "In", "In", "In", "O", "O", "O", "O", "O", "O", "O", "O", "In", "In", "In", "In", "O", "O", "O", "O", "In", "In", "In", "In", "O", "O", "O", "O", "O", "O", "O", "O", "In", "In", "In", "In", "O", "O", "O", "O", "In", "In", "In", "In", "O", "O", "O", "O", "Os", "Os", "Os", "Os", "Os", "Os", "Os", "Os", "Os", "Os", "Os", "Os", "Os", "Os", "Os", "Os", "Os", "Os", "Os", "Os", "Os", "Os", "Os", "Os", "Os", "Os", "Os", "Os", "Os", "Os", "Os", "Os", "Os", "Os", "Os", "Os", "Os", "Os", "Os", "Os"], "positions_angstrom": [[1.928, 4.714, 5.5], [1.928, 10.492, 5.5], [0.818, 1.825, 5.5], [0.818, 7.603, 5.5], [2.625, 0.891, 5.866], [2.625, 6.669, 5.866], [0.12, 3.78, 5.866], [0.12, 9.558, 5.866], [4.381, 5.388, 6.536], [4.381, 11.166, 6.536], [3.861, 2.499, 6.536], [3.861, 8.277, 6.536], [2.764, 4.092, 7.462], [2.764, 9.87, 7.462], [5.479, 1.202, 7.462], [5.479, 6.981, 7.462], [1.924, 0.398, 7.88], [1.924, 6.176, 7.88], [0.821, 3.287, 7.88], [0.821, 9.066, 7.88], [4.673, 1.434, 9.427], [4.673, 7.212, 9.427], [3.571, 4.324, 9.427], [3.571, 10.102, 9.427], [0.0, 3.504, 9.801], [0.0, 9.282, 9.801], [2.747, 0.615, 9.801], [2.747, 6.393, 9.801], [1.629, 2.204, 10.639], [1.629, 7.982, 10.639], [1.12, 5.093, 10.639], [1.12, 10.871, 10.639], [5.491, 0.904, 11.467], [5.497, 6.682, 11.485], [2.744, 3.791, 11.493], [2.759, 9.569, 11.468], [4.678, 2.98, 11.81], [4.688, 8.736, 11.798], [3.565, 0.086, 11.783], [3.569, 5.846, 11.812], [1.936, 4.048, 13.516], [1.943, 9.834, 13.416], [0.803, 1.162, 13.426], [0.829, 6.923, 13.481], [2.721, 0.354, 13.71], [2.749, 6.094, 13.754], [5.501, 3.219, 13.76], [5.528, 9.025, 13.728], [4.365, 4.813, 14.582], [4.353, 10.612, 14.451], [3.873, 1.923, 14.519], [3.875, 7.707, 14.49], [2.825, 3.476, 15.532], [2.834, 9.33, 15.44], [-0.069, 0.59, 15.434], [-0.067, 6.469, 15.464], [1.957, 5.677, 16.046], [1.93, 11.395, 15.798], [0.8, 2.636, 15.845], [0.811, 8.67, 15.822], [9.081, 9.119, 18.022], [6.283, 9.066, 17.896], [4.665, 11.433, 17.992], [7.427, 11.43, 17.873], [5.848, 13.768, 17.892], [4.067, 16.052, 17.994], [8.646, 13.687, 18.03], [6.792, 16.145, 17.989], [5.19, 18.34, 18.084], [8.0, 18.329, 17.954], [4.975, 8.374, 20.122], [7.719, 8.363, 20.066], [6.088, 10.661, 20.046], [8.804, 10.684, 20.089], [7.201, 12.957, 20.053], [5.5, 15.293, 20.059], [4.495, 12.946, 20.079], [8.245, 15.29, 20.073], [6.646, 17.594, 20.103], [3.872, 17.606, 20.112], [9.041, 9.127, 22.242], [6.293, 9.127, 22.242], [4.644, 11.438, 22.242], [7.392, 11.438, 22.242], [5.743, 13.75, 22.242], [4.094, 16.061, 22.242], [8.492, 13.75, 22.242], [6.842, 16.061, 22.242], [5.193, 18.372, 22.242], [7.942, 18.372, 22.242], [5.01, 8.356, 24.398], [7.759, 8.356, 24.398], [6.11, 10.668, 24.398], [8.858, 10.668, 24.398], [7.209, 12.979, 24.398], [5.56, 15.29, 24.398], [4.46, 12.979, 24.398], [8.308, 15.29, 24.398], [6.659, 17.602, 24.398], [3.91, 17.602, 24.398]]}, "notes_on_the_results": {"known_limit": "The size of a negative barrier is unsure. Such a value says only that this method finds no barrier, with r²SCAN+rVV10's Fermi level above even HSE06's bulk conduction edge. Electrons can then enter the ceramic and bend its bands over 1 to 3 nm, so the value depends on the depth at which it's read, which here is the middle of a thin slab. On TiO₂ and titanates, and less so on NaTaO₃ and WO₃, a negative value may come more from the line-up than from bending, as it depends on which atoms place the edge. Which atoms place the edge correctly wasn't established.", "warnings": ["The ceramic's top, from which the height is taken, is at its highest O, and 0.27 Å above the bare face's. Of the atoms in its outer 1 Å, 1 of 4 O has risen by 0.27 Å and 1 of 4 In has risen by 0.12 Å. The rest have kept their heights within 0.1 Å."]}, "run_times": ["search of a film's placings with PET-MAD (100 atoms): 99 s on 16 vCPUs (AMD EPYC).", "r²SCAN+rVV10 relaxation of a slab, 5 runs (40 to 100 atoms): 28 to 894 s each on 16 vCPUs (AMD EPYC, Intel Xeon).", "r²SCAN+rVV10 levels of a slab (100 atoms): 230 s on 16 vCPUs (AMD EPYC)."]}